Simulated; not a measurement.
{"formula": "CAs2O5", "space_group": "P1", "property": "electronic permittivity and Born charges", "method": {"name": "HSE06 perturbation theory, with the ions held, on the structure from r²SCAN+rVV10", "program": "dft", "known_error": "In our tests of HSE06 on 19 crystals without moments, the electronic permittivity was typically 2% from the measured one, and at worst 35% too low."}, "notes": ["The indices and the reflectance, at normal incidence, hold well below the gap and above the vibrations, and the polarisability is by Clausius and Mossotti's relation. A single permittivity is a mean over directions, and the single index and the reflectance follow from the mean electronic permittivity. The principal indices are listed lowest first, and the birefringence is their spread.", "Tensors have x along a and y in the plane of a and b, and a Born tensor is that of the atom at its site's listed position, with a row for each direction of the field. An element's sites are numbered in the structure's order.", "The structure's stability wasn't tested in HSE06.", "The remaining notes are on the crystal's structure and ground state.", "The gap in r²SCAN+rVV10 is typically 20 to 30% too narrow, by our tests."], "caution": "The crystal's structure or ground state is in some doubt; see the notes after the results.", "structure": {"cell": {"a": 4.555, "b": 4.905, "c": 5.516, "alpha": 93.15, "beta": 98.22, "gamma": 112.85}, "sites": [["C", "1a", 0, 0, 0], ["As", "1a", 0.0917, 0.5848, 0.6876], ["As", "1a", 0.4907, 0.0716, 0.3781], ["O", "1a", 0.0308, 0.7403, 0.9819], ["O", "1a", 0.2173, 0.2023, 0.1733], ["O", "1a", 0.1822, 0.9291, 0.5587], ["O", "1a", 0.6793, 0.4418, 0.5317], ["O", "1a", 0.7879, 0.0506, 0.8745]], "relaxed_in": "r²SCAN+rVV10", "starting_structure": "a calculated one from the Alexandria database"}, "values": {"electronic_permittivity": 3.17, "refractive_index": 1.78, "principal_refractive_indices": [1.679, 1.774, 1.882], "birefringence": 0.203, "reflectance_below_the_gap": 0.079, "electronic_polarisability_Å3_per_formula_unit": 11.2, "electronic_permittivity_tensor": [[3.0, 0.17, 0.27], [0.17, 3.26, 0.11], [0.27, 0.11, 3.25]], "born_charges_e": [{"site": "C", "mean": 2.42, "tensor": [[2.54, -0.66, 1.39], [-1.03, 2.23, 0.12], [1.14, 1.84, 2.48]]}, {"site": "As1", "mean": 3.17, "tensor": [[2.64, 0.61, 0.04], [0.63, 3.82, 0.46], [0.17, -0.19, 3.05]]}, {"site": "As2", "mean": 3.09, "tensor": [[2.71, 0.71, 0.46], [0.85, 3.24, 0.03], [0.37, 0.09, 3.32]]}, {"site": "O1", "mean": -1.69, "tensor": [[-1.29, 0.79, 0.24], [0.82, -1.86, -0.8], [0.64, -1.2, -1.93]]}, {"site": "O2", "mean": -1.67, "tensor": [[-1.57, -0.06, -0.95], [0.09, -1.08, -0.23], [-1.43, -0.76, -2.34]]}, {"site": "O3", "mean": -1.87, "tensor": [[-1.4, -0.75, 0.63], [-0.71, -2.64, 1.29], [0.54, 1.1, -1.56]]}, {"site": "O4", "mean": -1.87, "tensor": [[-1.75, -0.93, -0.92], [-1.01, -2.47, -1.33], [-0.68, -0.95, -1.41]]}, {"site": "O5", "mean": -1.58, "tensor": [[-1.88, 0.28, -0.89], [0.35, -1.24, 0.47], [-0.76, 0.06, -1.61]]}]}, "ground_state": {"method": "r²SCAN+rVV10", "program": "dft", "energy_above_hull_meV_per_atom": 57, "magnetic_order": "none"}, "notes_on_the_results": {"notes": ["Light that passes straight through the layers has indices of 1.741 and 1.876, which differ by 0.135.", "The remaining notes are on the crystal's structure and ground state.", "The crystal's relaxation moved far from the starting structure."]}, "run_times": {"this_property": ["HSE06 single point (8 atoms, 24 k-points): 9 s on 16 vCPUs (Intel Xeon).", "HSE06 DFPT permittivity and Born charges with their ground state (8 atoms, 24 k-points, further k-points of its own for the field's response): 83 s on 16 vCPUs (Intel Xeon).", "Together these used 25 vCPU-minutes."]}}